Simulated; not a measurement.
{"formula": "V4Mo2In3C3", "space_group": "C2/c", "property": "plasma frequency and Fermi velocity", "method": {"name": "r²SCAN", "program": "The DFT code and BoltzTraP2 26.3.1", "known_error": "In our tests on 28 metals, its plasma frequencies missed the measured ones by 13% in the median and were mostly too high, most of all in the magnets Fe and FeSn, at 1.7 and 2.6 times the measured."}, "notes": ["BoltzTraP2 interpolated the bands from 10773 irreducible k-points. The sums over the Fermi surface are at 300 K, without spin–orbit coupling. The plasma frequency is Drude's, unscreened. All electrons are taken to have one mean free path λ, which isn't calculated. Correlations that make electrons heavier are left out."], "structure": {"cell": {"a": 9.139, "b": 5.28, "c": 13.982, "beta": 102.6}, "sites": [["V", "8f", 0.1092, 0.0868, 0.0774], ["V", "8f", 0.2259, 0.0813, 0.4226], ["Mo", "8f", 0.0548, 0.4184, 0.9197], ["In", "4e", 0, 0.9204, 0.25], ["In", "8f", 0.1691, 0.4144, 0.251], ["C", "4c", 0.25, 0.25, 0], ["C", "8f", 0.087, 0.2388, 0.5]], "relaxed_in": "r²SCAN", "starting_structure": "a calculated one from the Open Quantum Materials Database"}, "values": {"plasma_frequency_eV": 2.92, "rms_fermi_velocity_1e5_m_per_s": 2.7, "resistivity_times_mean_free_path_1e-16_ohm_m2": 16.8, "lowest_plasma_frequency_eV": 2.25, "highest_plasma_frequency_eV": 3.27, "resistivity_times_mean_free_path_along_best_axis_1e-16_ohm_m2": 13.9, "resistivity_times_mean_free_path_along_worst_axis_1e-16_ohm_m2": 25.1}, "ground_state": {"method": "r²SCAN", "program": "dft", "energy_above_hull_meV_per_atom": 90, "magnetic_order": "none"}, "notes_on_the_results": {"notes": ["The plasma frequency is 3.27 eV along a, 3.14 along b and 2.25 normal to the ab plane, with a root mean square of 2.92. On their own k-mesh, these sums have 0.61 states per eV and atom at the Fermi level.", "The resistivity times λ is 13.9 × 10⁻¹⁶ Ω m² along a, 14.8 along b and 25.1 normal to the ab plane, with a harmonic mean of 16.8."]}, "run_times": {"this_property": ["r²SCAN single point with band energies, 26 runs (24 atoms, 160 k-points): from 27 s (bands at 70 k-points) to 6.3 min (bands at 898 k-points) on 16 vCPUs, summing to 57 min.", "BoltzTraP2, band interpolation and Boltzmann transport, 4 runs (24 atoms, 14 bands): from 2 s (189 irreducible k-points) to 12 s (1,313 irreducible k-points) on 4 vCPUs (AMD EPYC), summing to 20 s.", "BoltzTraP2, band interpolation and Boltzmann transport, 2 runs (24 atoms, 14 bands): 35 s (3,852 irreducible k-points) and 5.5 min (10,773 irreducible k-points) on 32 vCPUs (AMD EPYC).", "Together these used 18 vCPU-hours."]}}